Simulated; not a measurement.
{"formula": "BiTaO4", "space_group": "Cm", "property": "spin–orbit splittings at the band edges", "method": {"name": "r²SCAN with spin–orbit coupling", "program": "dft", "known_error": "In our tests on 11 semiconductors with no atom heavier than tellurium, r²SCAN's split-off energies were typically 5% under the measured ones (in Carrier and Wei, arXiv:cond-mat/0403409), while its gaps are usually too narrow, and its spin splittings have had only one test against measurement (Sakano et al., arXiv:1205.3005)."}, "notes": ["The bands, and so the gap, were made self-consistent with spin–orbit coupling, with no atom moved.", "Coordinates of k are in the reciprocal axes of the conventional cell.", "The remaining notes are on the crystal's structure and ground state.", "With spin–orbit coupling a gap in r²SCAN is usually too narrow, so it needn't be nearer the real one than the gap without."], "caution": "The crystal's structure or ground state is in some doubt; see the notes after the results.", "values": {"r²SCAN_gap_without_the_coupling_eV": 3.33, "r²SCAN_gap_with_the_coupling_eV": 3.06, "valence_top_at": "near k = (1, 0.05, −0.49)", "conduction_bottom_at": "near k = (0.92, 0.02, 0.04)", "valence_spin_splitting_meV": 5, "valence_spin_splitting_coefficient_α_eV_Å": "under 0.05", "conduction_spin_splitting_meV": 91, "conduction_spin_splitting_coefficient_α_eV_Å": 0.6}, "measured": ["Measured on BiTaO4 (P-1): band gap 2.77 eV (powder, UV-visible diffuse reflectance).", "Measured on BiTaO4 (phase not stated): band gap 2.7 eV.", "Measured on BiTaO4 (phase not stated): band gap 2.6 eV."], "structure": {"cell": {"a": 11.804, "b": 3.92, "c": 3.974, "beta": 94.68}, "sites": [["Bi", "2a", 0, 0, 0], ["Ta", "2a", 0.2856, 0, 0.6418], ["O", "2a", 0.1245, 0, 0.6462], ["O", "2a", 0.2853, 0, 0.1779], ["O", "2a", 0.4601, 0, 0.7612], ["O", "2a", 0.8194, 0, 0.6981]], "relaxed_in": "r²SCAN", "starting_structure": "a calculated one from the Alexandria database"}, "ground_state": {"method": "r²SCAN", "program": "dft", "energy_above_hull_meV_per_atom": 87, "magnetic_order": "none"}, "notes_on_the_results": {"notes": ["Without the coupling, neither edge is a threefold level that lies clear of the other bands, so no split-off energy is given.", "Spins at the valence edge: the band's two branches lie 5.0 meV apart. The edge lies 0.081 Å⁻¹ from the zone-boundary point k = (1, 0, −0.5), where time reversal makes them meet, and 1.6 meV higher than the band there. Near that point they have no splitting that is linear in k, or one with a coefficient under 0.05 eV Å. The fit gives about 0.030, which is too small to be resolved here.", "Spins at the conduction edge: the band's two branches lie 91 meV apart. The edge lies 0.082 Å⁻¹ from the zone-boundary point k = (1, 0, 0), where time reversal makes them meet, and 25 meV lower than the band there. Near that point they part by 2αk, with a linear coefficient α of 0.60 eV Å roughly across [1 0 3] and next to nothing along it. The spins circle round the point at right angles to k, in Rashba's pattern. Their component along any one axis makes up at most 50% of their squared length, with each direction of k weighted by its splitting squared. Rashba's pattern makes up 93% of the spins' squared length, with the same weights.", "The remaining notes are on the crystal's structure and ground state.", "The crystal lies 87 meV per atom above another structure of this formula, a measured one (COD 1532721) in space group Pnna.", "Without spin–orbit coupling, a wide gap in r²SCAN of an oxide of Bi is typically within about 10% of the measured edge of absorption."]}, "run_times": {"this_property": ["r²SCAN+SOC single point with band energies (6 atoms, 100 k-points, with a search for the band edges over many further k-points): 13 s on 16 vCPUs (AMD EPYC)."]}}